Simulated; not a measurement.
{"formula": "TaCl4", "space_group": "C2/m", "property": "relaxed structure and ground state", "method": {"name": "vdW-DF3-opt2", "program": "VASP 6.6.1", "in_general": "The crystal is relaxed with density functional theory in VASP, a plane-wave PAW code, using vdW-DF3-opt2, a nonlocal van der Waals functional, with spin. DFT starts from a learned potential's guess (PET-MAD or PET-OMat) where that lies near the starting structure, and from the starting structure too where the guess goes far. A few collinear magnetic orders are tried wherever a moment survives, and the relaxation keeps the starting symmetry unless such an order lowers it. All this is at 0 K, for perfectly ordered crystals, without zero-point energy, spin–orbit coupling or a Hubbard U. VASP gives the energies, forces and stresses, and our own optimiser moves the atoms and the cell, with the stress corrected for the finite cutoff."}, "values": {"volume_Å3_per_atom": 23.94, "density_g_per_cm3": 4.48, "formation_energy_eV_per_atom": -1.519, "band_gap_eV": 1.04, "least_direct_gap_eV": 1.11, "magnetic_order": "none"}, "structure": {"cell": {"a": 11.668, "b": 6.756, "c": 8.155, "beta": 131.85}, "sites": [["Ta", "4g", 0, 0.2194, 0], ["Cl", "4i", 0.2193, 0, 0.1815], ["Cl", "4i", 0.3095, 0, 0.8418], ["Cl", "8j", 0.0313, 0.2447, 0.3104]], "relaxed_in": "vdW-DF3-opt2", "starting_structure": "a measured one from the Crystallography Open Database", "before_relaxation": {"space_group": "C2/m", "cell": {"a": 11.898, "b": 6.775, "c": 8.145, "beta": 131.53}, "sites": [["Ta", "4g", 0, 0.2203, 0], ["Cl", "4i", 0.2129, 0, 0.1855], ["Cl", "4i", 0.3129, 0, 0.8363], ["Cl", "8j", 0.023, 0.2438, 0.3017]]}}, "measured": ["Measured at an unlisted temperature: a = 11.898 Å, b = 6.775 Å, c = 8.145 Å and β = 131.53° (Zeitschrift für Kristallographie 211, 818, 1996; COD 8103875). The relaxed volume is 2.6% smaller. In the measured cell, the relaxed fractional coordinates put every atom within 0.11 Å of its measured place."], "notes_on_the_results": {"notes": ["Relaxed TaCl₄: space group C2/m, 10 atoms in the primitive cell, 23.94 Å³ per atom, 4.48 g/cm³", "Neighbours: Ta has 6 Cl (2 at 2.31, 2 at 2.42 and 2 at 2.52 Å) and 1 Ta at 2.96 Å [TaCl₆ octahedron, angles 83 to 105°]. Cl1 has 2 Ta at 2.42 Å (75° apart). Cl2 has 2 Ta at 2.52 Å (97° apart). Cl3 has 1 Ta at 2.31 Å.", "The strongest bonds, judged by their lengths, form chains, and the shortest contact between those is Cl–Cl at 3.50 Å.", "Formation energy: −1.519 eV per atom, from bcc Ta (space group Im-3m) and Cl₂ molecules.", "Magnetism: no moments. No lower state came from starting with parallel or opposed spins.", "Band gap (vdW-DF3-opt2): 1.04 eV, indirect, from a point near k = (0.35, 0.63, −0.26) to Γ. The least direct gap is 1.11 eV, at Γ. Here k is in the reciprocal axes of the conventional cell."]}, "run_times": {"this_calculation": ["VASP, vdW-DF3-opt2 single point, 3 runs (10 atoms, 24 k-points, light settings): from 36 s to 61 s (spin-polarised) on 16 vCPUs (AMD EPYC), summing to 2.3 min.", "The learned potential PET-OMat, finite-difference Hessian to precondition DFT's relaxation, 2 runs (10 atoms): 7 to 8 s each on 4 vCPUs (Intel Xeon).", "VASP, vdW-DF3-opt2 relaxation, 2 runs (10 atoms): 2.5 min (96 k-points, 3 steps) and 4.5 min (24 k-points, 7 steps) on 16 vCPUs (AMD EPYC).", "VASP, vdW-DF3-opt2 single point with band energies (10 atoms, 45 k-points, bands at 89 k-points): 4.5 min on 16 vCPUs (AMD EPYC).", "Together these used 3.7 vCPU-hours."]}}